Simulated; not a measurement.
{"formula": "MgZn3Se4", "space_group": "P-43m", "property": "point defect", "of": {"defect": "Zn on Mg's site"}, "method": {"name": "HSE06 supercell at one k-point, with the atoms relaxed from where r²SCAN left them after a search in PBEsol, and corrected for its size, with r²SCAN's changes of energy in a larger supercell of 96 atoms", "program": "VASP 6.6.1, with our DFT code for the band gap and the permittivities, and pydefect 0.10.1 for the correction", "known_error": "This sort of defect wasn't checked systematically, but donors' levels deeper than 0.1 eV were 0.3 eV from measured ones on average, and anion vacancies' 0.5 eV; those tests had no larger supercell and no relaxation in the hybrid."}, "notes": ["An electron that might trap itself beside it wasn't sought. Only the nearest neighbours are listed, so longer bonds may be left out.", "The remaining notes are on the crystal's structure and ground state.", "The gap in r²SCAN is typically 20 to 30% too narrow, by our tests."], "caution": "Some of these results are doubtful; see the notes after them.", "values": {"host_band_gap_eV": 2.63, "stable_charges": [0], "transition_levels": []}, "structure": {"cell": {"a": 5.738}, "sites": [["Mg", "1a", 0, 0, 0], ["Zn", "3c", 0, 0.5, 0.5], ["Se", "4e", 0.2562, 0.2562, 0.2562]], "relaxed_in": "r²SCAN", "starting_structure": "an ordered model of a disordered alloy, made by putting other elements into a structure from the Materials Project or the Crystallography Open Database and relaxing it with the learned potential PET-OMat"}, "ground_state": {"method": "r²SCAN", "program": "our DFT code", "energy_above_hull_meV_per_atom": 14, "magnetic_order": "none"}, "notes_on_the_results": {"notes": ["Charges from +2 to −2 were calculated, in a supercell of 48 atoms whose images lie 9.9 Å apart. There, at one mean-value k-point, away from Γ, VASP relaxed 16 defect structures with PBEsol, and then, with r²SCAN, the best at each charge that the defect held. A relaxation stops, often at its first step in the second functional, once it is predicted to gain under 4 meV more in the first or 8 meV in the second, and that gain is counted. One that runs out of steps may have up to 50 meV left. The size correction (after Kumagai and Oba) uses a static permittivity of 8.8.", "VASP then relaxed the perfect cell and four of the defect's structures in HSE06, on the same lattice. The perfect cell's atoms moved by up to 0.01 Å, which gained 0.00 eV, and the defect's structures were given the same moves beforehand. The valence-band top is the perfect cell's highest level, moved by r²SCAN's step from its k-point to the true top, and the gap of 2.6 eV is HSE06's by our DFT code.", "With r²SCAN, VASP also relaxed the states that are stable or nearly so in a larger supercell, of 96 atoms whose images lie 14.1 Å apart, and corrected them likewise. That changed their energies by 0.00 eV at 0. HSE06 wasn't run in that cell, and its energies at those charges are given the same changes.", "The defect is neutral at every Fermi level, with no level found in the gap. No positive state was found to be stable in the gap (though the crossing (+2/0) lies only 0.29 eV inside the valence band). No negative state was found to be stable in the gap.", "Counting from the valence-band top, the study from r²SCAN's energies, in the same gap, has no level in the gap.", "At a charge of 0, it has 4 Se at 2.47 Å, where Mg had 4 Se at 2.54 Å.", "At a charge of +2 it can rearrange, but the best such structure that was found misses being stable by 0.58 eV where it comes nearest: it has 4 Se at 2.35 to 2.55 Å, where Mg had 4 Se at 2.54 Å, and lies 0.5 Å off the site, and 2 Se atoms have moved 0.9 Å off their sites.", "The defect's own relaxation in HSE06 gained 0.01 eV at +2, 0.01 eV at 0, 0.01 eV at −1 and 0.02 eV at −2.", "HSE06 often makes so wide a gap too narrow, by a few tenths of an eV or, in the widest, by over 2 eV, so levels may lie further from one edge or both than is given, and one just inside the true gap may be missed.", "Another form of this crystal is 2 meV per atom lower, so this one may be unstable to a distortion that this supercell can't hold."]}, "run_times": {"this_property": ["Our DFT code, r²SCAN single point (8 atoms, 54 k-points): 3 s on 4 vCPUs (AMD EPYC 9R45).", "Our DFT code, HSE06 single point (8 atoms, 54 k-points): 18 s on 16 vCPUs (AMD EPYC).", "Our DFT code, r²SCAN single point with band energies (8 atoms, 5×5×5 k-mesh, bands at 4 k-points): 8 s on 4 vCPUs (AMD EPYC).", "Our DFT code, r²SCAN DFPT Γ-point phonons, permittivity and Born charges with their ground state (8 atoms, 5×5×5 k-mesh, further k-points of its own for the field's response): 76 s on 4 vCPUs (Intel Xeon 6975P-C).", "pydefect, finite-size charge corrections, 21 runs: 1 to 4 s each on 4 vCPUs, summing to 44 s.", "Its runs, timed or not, include those on the perfect crystal, and the semilocal search for the defect's structures."]}}